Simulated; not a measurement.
{"formula": "RbMnBr3", "space_group": "P6_3/mmc", "property": "infrared spectrum", "method": {"name": "r²SCAN+U+rVV10 (U = 1.7 eV on Mn), from the harmonic vibrations at Γ and the Born charges, with those charges from Berry phases, and with the electronic permittivity in HSE06", "program": "dft", "known_error": "In our tests of r²SCAN on 200 measured infrared and Raman lines of 41 crystals, half of the frequencies were within 1.6% and nine in ten within 7%, soft ones worst, but no intensity was compared with a measurement; none of those tests was on a magnet."}, "notes": ["By symmetry, the optical modes are A1g + E1g + 3E2g, seen in Raman spectra alone; 2A2u + 3E1u, seen in infrared spectra alone; and A2g + 2B1g + B1u + 2B2u + 2E2u, seen in neither.", "Only a few kinds of bond are examined in naming a mode's motion, so it may also stretch others.", "The magnetic order has less symmetry than the atoms, and the modes are averaged over its domains, so any splitting that it causes is left out.", "The lines are at their harmonic, transverse frequencies. Stability away from Γ wasn't calculated. Intensities are areas, averaged over directions and for a mole of the formula as it's written. A relative one has the largest as 100, and is null where symmetry forbids the line. Brackets give the direction of the field that is absorbed. Only the main shares of the kinetic energy are given.", "The remaining notes are on the crystal's structure and ground state.", "In our tests on five chlorides and bromides, the gap in r²SCAN with a U was up to 1.5 eV too narrow.", "r²SCAN+U+rVV10 can choose the wrong magnetic order, or give one to a crystal that really has none."], "caution": "Some of these results are doubtful; see the notes after them.", "structure": {"cell": {"a": 7.427, "c": 6.399}, "sites": [["Rb", "2c", "1/3", "2/3", 0.25], ["Mn", "2a", 0, 0, 0], ["Br", "6h", 0.8331, 0.6662, 0.25]], "relaxed_in": "r²SCAN+U+rVV10 (U = 1.7 eV on Mn)", "starting_structure": "a calculated one from the Materials Project"}, "values": {"infrared_active_lines": 5, "strongest_line_cm-1": 193, "its_intensity_km_per_mol": 192, "total_intensity_km_per_mol": 479, "highest_polar_longitudinal_frequency_cm-1": 220, "lines": [{"frequency_cm-1": 14, "symmetry": "A2g", "relative_intensity": null, "raman_active": false, "kinetic_energy": "Br 100%"}, {"frequency_cm-1": 35, "symmetry": "A2u (∥ c)", "relative_intensity": 13, "raman_active": false, "kinetic_energy": "Rb 78%, Br 18%"}, {"frequency_cm-1": 37, "symmetry": "B1g", "relative_intensity": null, "raman_active": false, "kinetic_energy": "Rb 100%"}, {"frequency_cm-1": 48, "symmetry": "E2g", "relative_intensity": null, "raman_active": true, "kinetic_energy": "Rb 90%"}, {"frequency_cm-1": 53, "symmetry": "E1u (⊥ c)", "relative_intensity": 34, "raman_active": false, "kinetic_energy": "Rb 77%, Br 20%"}, {"frequency_cm-1": 59, "symmetry": "B1u", "relative_intensity": null, "raman_active": false, "kinetic_energy": "Br 100%"}, {"frequency_cm-1": 73, "symmetry": "E1g", "relative_intensity": null, "raman_active": true, "kinetic_energy": "Br 100%"}, {"frequency_cm-1": 77, "symmetry": "E2u", "relative_intensity": null, "raman_active": false, "kinetic_energy": "Br 55%, Mn 45%"}, {"frequency_cm-1": 79, "symmetry": "E2g", "relative_intensity": null, "raman_active": true, "kinetic_energy": "Br 90%"}, {"frequency_cm-1": 99, "symmetry": "E1u (⊥ c)", "relative_intensity": 4, "raman_active": false, "kinetic_energy": "Br 90%"}, {"frequency_cm-1": 118, "symmetry": "E2g", "relative_intensity": null, "raman_active": true, "kinetic_energy": "Br 100%"}, {"frequency_cm-1": 129, "symmetry": "B2u", "relative_intensity": null, "raman_active": false, "kinetic_energy": "Br 79%, Mn 21%"}, {"frequency_cm-1": 136, "symmetry": "B1g", "relative_intensity": null, "raman_active": false, "kinetic_energy": "Br 100%"}, {"frequency_cm-1": 139, "symmetry": "E2u", "relative_intensity": null, "raman_active": false, "kinetic_energy": "Mn 55%, Br 45%", "motion": "stretches Mn–Br"}, {"frequency_cm-1": 141, "symmetry": "A2u (∥ c)", "relative_intensity": 98, "raman_active": false, "kinetic_energy": "Mn 81%, Br 19%", "motion": "stretches Mn–Br"}, {"frequency_cm-1": 169, "symmetry": "A1g", "relative_intensity": null, "raman_active": true, "kinetic_energy": "Br 100%"}, {"frequency_cm-1": 193, "symmetry": "E1u (⊥ c)", "relative_intensity": 100, "raman_active": false, "kinetic_energy": "Mn 72%, Br 27%", "motion": "stretches Mn–Br"}, {"frequency_cm-1": 230, "symmetry": "B2u", "relative_intensity": null, "raman_active": false, "kinetic_energy": "Mn 79%, Br 21%", "motion": "stretches Mn–Br"}]}, "ground_state": {"method": "r²SCAN+U+rVV10", "program": "dft", "energy_above_hull_meV_per_atom": 0, "magnetic_order": "antiferromagnetic"}, "notes_on_the_results": {"notes": ["Those differ slightly, which adds to the error of any difference between the runs, and can by itself fail a check.", "The field's k-mesh was a little too coarse. So HSE06's response is corrected by half of the change that PBEsol+U shows from that mesh to a converged one, since HSE06's electronic permittivity changed by about that share in our tests. Uncorrected, the mean electronic permittivity is 3.13. In our tests HSE06's electronic permittivity was 5% below the measured one in MnO, and 7 to 25% below PBEsol+U's in four oxides.", "The second strongest line, at 141 cm⁻¹, is 98% as strong as the strongest, so a small error could make them change places.", "The Born charges, as means over directions and each element's atoms, are 1.34 for Rb, 2.17 for Mn and −1.17 for Br. A line's dipole needn't follow from the mean Born charges, since their principal values run from −1.43 to −0.75 for Br.", "The lowest vibration at Γ, at 14 cm⁻¹, is too near zero to tell whether the crystal would distort."]}, "run_times": {"this_property": ["r²SCAN+U+rVV10 finite-difference Γ-point phonons with their ground state (20 atoms, 18 k-points, spin-polarised): 3.3 min on 16 vCPUs (Intel Xeon).", "r²SCAN+U+rVV10 single point with Berry-phase polarisation, 13 runs (20 atoms, 24 k-points, spin-polarised): 9 to 31 s each on 16 vCPUs (Intel Xeon), summing to 4.6 min.", "HSE06 single point (20 atoms, 4 k-points, spin-polarised): 20 s on 16 vCPUs (Intel Xeon).", "HSE06 DFPT permittivity and Born charges with their ground state (20 atoms, 4 k-points, spin-polarised): 10 min on 32 vCPUs (Intel Xeon).", "PBEsol+U single point (20 atoms, 18 k-points, spin-polarised): 12 s on 4 vCPUs (AMD EPYC).", "PBEsol+U single point (20 atoms, 64 k-points, spin-polarised): 12 s on 16 vCPUs (Intel Xeon).", "PBEsol+U single point with band energies, 2 runs (20 atoms, 64 k-points, spin-polarised): 18 s (bands at 11 k-points) and 32 s (bands at 49 k-points) on 16 vCPUs (Intel Xeon).", "PBEsol+U DFPT permittivity and Born charges with their ground state (20 atoms, 4 k-points, spin-polarised): 46 s on 16 vCPUs (Intel Xeon).", "PBEsol+U DFPT permittivity and Born charges with their ground state (20 atoms, 18 k-points, further k-points of its own for the field's response, spin-polarised): 51 s on 16 vCPUs (Intel Xeon).", "Together these used 8.4 vCPU-hours."]}}